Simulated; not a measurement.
{"formula": "K3PmDy2Se6", "space_group": "C2/m", "property": "band gap", "method": {"name": "HSE06, without phonons or spin–orbit coupling", "program": "our DFT code", "known_error": "In our tests on six semiconductors with 4f electrons in the core, HSE06's gap was narrower than the measured one, mostly an edge of absorption, by 0.35 eV on average and by up to 0.6."}, "notes": ["HSE06's band edges were sought on its k-mesh, at points where the ground state's bands lie at or near their edges, and where its own levels pointed to a narrower gap. So a place that symmetry doesn't fix is usually taken from those bands, and is only rough.", "Real 4f levels can lie within the gap, and absorb light below it.", "Coordinates of k are in the reciprocal axes of the conventional cell.", "The remaining notes are on the crystal's structure and ground state.", "Pm and Dy are calculated as trivalent, with their 4f electrons held in the core, so those moments and levels are left out. Their PAW files are pslibrary's, regenerated with an added f projector that was set by agreement with VASP."], "structure": {"cell": {"a": 7.283, "b": 12.617, "c": 7.938, "beta": 107.82}, "sites": [["K", "2a", 0, 0, 0], ["K", "4g", 0, 0.3348, 0], ["Pm", "2d", 0, 0.5, 0.5], ["Dy", "4h", 0, 0.1669, 0.5], ["Se", "4i", 0.2296, 0, 0.7089], ["Se", "8j", 0.2399, 0.33, 0.7094]], "relaxed_in": "r²SCAN+rVV10", "starting_structure": "a calculated one from the Alexandria database"}, "values": {"band_gap_eV": 2.68, "gap_type": "indirect", "valence_top_at": "Γ", "conduction_bottom_at": "zone-boundary point k = (0, 1, 0)", "least_direct_gap_eV": 3.18, "least_direct_gap_at": "near k = (0, 0.85, 0)"}, "ground_state": {"method": "r²SCAN+rVV10", "program": "our DFT code", "energy_above_hull_meV_per_atom": 2, "band_gap_eV": 2.2, "magnetic_order_without_4f_moments": "none"}, "run_times": {"this_property": ["Our DFT code, HSE06 single point with band energies (12 atoms, 30 k-points, bands at 6 k-points): 7.0 min on 16 vCPUs (Intel Xeon)."]}}